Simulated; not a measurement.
{"formula": "AlSeI", "space_group": "Pca2_1", "property": "relaxed structure and formation energy", "method": {"name": "r²SCAN+rVV10", "program": "dft", "known_error": "On layered crystals in our tests, it missed measured formation enthalpies by 0.08 eV per atom and volumes by 1.9% on average. Its competing phases and elements may have used any of our builds. Put on one zero, their energies agreed within 0.13 meV per atom in nine of ten, but about one magnetic run in fifty ended in another state."}, "notes": ["The values with spin–orbit coupling rest on a further run, with no atom moved. All the others leave it out.", "The hull is built from a list of measured and predicted phases of these elements, in the same method. Most of those were relaxed by a learned potential and then loosely by DFT, which in a few left the potential's cell as it was.", "The formation energy is relative to fcc Al, trigonal Se and solid I₂.", "The gap in r²SCAN+rVV10 is typically 20 to 30% too narrow, by our tests.", "With spin–orbit coupling a gap in r²SCAN+rVV10 is usually too narrow, so it needn't be nearer the real one than the gap without."], "values": {"formation_energy_eV_per_atom": -0.899, "energy_above_hull_meV_per_atom": 8, "cohesive_energy_eV_per_atom": 3.53, "band_gap_eV": 3.38, "gap_is_direct": false, "least_direct_gap_eV": 3.4, "density_g_per_cm3": 3.97, "volume_Å3_per_atom": 32.44, "magnetic_order": "none", "formation_energy_with_spin_orbit_eV_per_atom": -0.89, "band_gap_with_spin_orbit_eV": 3.1, "least_direct_gap_with_spin_orbit_eV": 3.13, "dimensions_of_bonding": 2, "is_polar": true, "nearest_neighbours_Å": {"Al–Se": 2.42, "Al–I": 2.48}, "neighbours": {"Al": "3 Se (1 at 2.42, 1 at 2.43 and 1 at 2.44 Å) and 1 I at 2.48 Å [AlSe₃I tetrahedron, angles 105 to 120°]", "Se": "3 Al (1 at 2.42, 1 at 2.43 and 1 at 2.44 Å)", "I": "1 Al at 2.48 Å"}, "shortest_distances_of_other_pairs_Å": {"Al–Al": 3.86}, "lowest_mixture_of_other_formulas": [{"formula": "Al2Se3", "space_group": "Pnma", "share_of_atoms": 0.556, "formation_energy_eV_per_atom": -0.996, "structure_is_by_analogy": true}, {"formula": "AlI3", "space_group": "P2_1/c", "share_of_atoms": 0.444, "formation_energy_eV_per_atom": -0.735, "structure_is_from": "the Materials Project"}], "energy_above_that_mixture_meV_per_atom": -19}, "measured": ["Measured on AlSeI (monoclinic, P21/m): density 3.3 g/cm³."], "structure": {"cell": {"a": 6.716, "b": 9.119, "c": 6.356}, "sites": [["Al", "4a", 0.0871, 0.1152, 0], ["Se", "4a", 0.0689, 0.1094, 0.3834], ["I", "4a", 0.0436, 0.6447, 0.3816]], "relaxed_in": "r²SCAN+rVV10", "before_relaxation": {"source": "a calculated one, made by putting other elements into a structure from the Materials Project or the Crystallography Open Database and relaxing it with the learned potential PET-OMat", "space_group": "Pca2_1", "cell": {"a": 6.9, "b": 10.594, "c": 6.427}, "sites": [["Al", "4a", 0.0883, 0.1008, 0], ["Se", "4a", 0.0728, 0.0923, 0.3832], ["I", "4a", 0.0312, 0.6865, 0.3942]]}}, "notes_on_the_results": {"notes": ["DFT reaches this structure both by itself and after a learned potential has taken the relaxation's first steps. No distortion of lower symmetry was looked for, except any that an order of spins or orbitals brings, so the crystal may be unstable against one.", "Through its 3 Se and 1 I, Al shares corners with 6 Al (Al–Se–Al 105 to 110°).", "The strongest bonds, judged by their lengths, form layers, and the shortest contact between those is I–I at 4.17 Å.", "The crystal lies 8 meV per atom above another structure of this formula, one built by analogy with a form of InSeI, in space group I4_1/a. That structure has a formation energy of −0.908 eV per atom and 33.4 Å³ per atom, and is listed with 48 atoms in its primitive cell. On its own mesh of k-points, that structure's gap is 3.0 eV in r²SCAN+rVV10.", "The Al₂Se₃ in the mixture lies 5 meV per atom below a measured form, which is in space group Cc (COD 2310488).", "No moments survive from a start with parallel spins.", "The band gap is indirect, from Γ to a point near k = (0.01, 0.47, 0.42). The least direct gap lies at Γ. Here k is in the reciprocal axes of the conventional cell."]}, "run_times": {"relaxation_and_ground_state": ["r²SCAN+rVV10 single point, 3 runs (12 atoms): from 18 s (3×3×3 k-mesh) to 37 s (24 k-points, spin-polarised) on 4 vCPUs (Intel Xeon), summing to 89 s.", "r²SCAN+rVV10 relaxation, 3 runs (12 atoms): from 31 s (3×3×3 k-mesh, 5 steps) to 48 s (24 k-points, 7 steps) on 4 vCPUs (Intel Xeon), summing to 1.9 min.", "r²SCAN+rVV10 relaxation (12 atoms, 96 k-points, 2 steps): 11 s on 16 vCPUs (AMD EPYC).", "r²SCAN+rVV10 single point with band energies, 2 runs (12 atoms, 24 k-points): 6 s (bands at 34 k-points) and 16 s (bands at 52 k-points) on 16 vCPUs.", "r²SCAN+rVV10 single point with band energies, 2 runs (12 atoms, 24 k-points, bands at 17 k-points): 30 to 31 s each on 4 vCPUs (Intel Xeon).", "r²SCAN+rVV10+SOC single point with band energies, 2 runs (12 atoms, 3×3×3 k-mesh): 12 s (bands at 14 k-points) and 35 s (with a search for the band edges over many further k-points) on 16 vCPUs.", "Together these used 39 vCPU-minutes."]}}